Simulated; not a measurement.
{"formula": "Rb2NaRhCl6", "space_group": "P-3m1", "property": "lattice thermal conductivity", "of": {"temperature_K": 300}, "method": {"name": "the phonons' Boltzmann equation with three-phonon, four-phonon and isotope scattering, and wave-like tunnelling between branches, on forces from r²SCAN+rVV10", "program": "The DFT code, phono3py 4.13 and FourPhonon 1.3, with our own scripts for the force constants", "known_error": "In our test of r²SCAN near 300 K on 7 crystals with such strongly damped phonons, it was typically a factor of 1.4 from the measured value, and mostly too low."}, "notes": ["The crystal is taken as perfectly ordered, and any mixing of its elements on one kind of site, as in a solid solution, would usually lower the conductivity, and greatly if their masses differ widely.", "The conductivity is a mean over directions, for the perfect lattice as it is at 0 K, whether or not that survives to this temperature.", "The force constants were fitted to the forces in 96 randomly displaced supercells, with Born charges found by perturbation theory with r²SCAN.", "The strongest bonds set the cubic forces' share, which says little of a loosely held atom.", "The carriers' medians are weighted by the heat that each mode carries, and that of the free path needn't be the product of the other two. These medians follow whichever modes still carry the heat, so more scattering can raise them.", "Branches are counted from the lowest at each wavevector.", "The phonons' mesh has 891 wavevectors, and a listed mode's share of the heat is that of all its equivalent wavevectors together. The modes nearest Γ also stand for the longer waves that the mesh misses, so their shares, and those of the lowest frequencies, depend on the mesh. The four-phonon rates are sampled at random, so the lifetime and share of a mode that is scattered mostly that way can be far off.", "Tunnelling between branches is in the conductivity, and is left out of the shares of the heat and of the medians.", "Wavevectors q are in the reciprocal axes of the conventional cell.", "The remaining notes are on the crystal's structure and ground state.", "In our tests on compounds of Rh, Ir, Pd, Pt or Au with oxygen or a halogen, the gap in r²SCAN+rVV10 was typically 30 to 50% narrower than HSE06's, which may itself be too wide."], "caution": "Some of these results are doubtful; see the notes after them.", "structure": {"cell": {"a": 6.935, "c": 6.428}, "sites": [["Rb", "2d", "1/3", "2/3", 0.2949], ["Na", "1a", 0, 0, 0], ["Rh", "1b", 0, 0, 0.5], ["Cl", "6i", 0.1612, 0.8388, 0.7109]], "relaxed_in": "r²SCAN+rVV10", "starting_structure": "a calculated one, made by putting other elements into a structure from the Materials Project or the Crystallography Open Database and relaxing it with the learned potential PET-OMat"}, "values": {"conductivity_W_per_m_K": 0.79, "conductivity_by_axis_W_per_m_K": {"a": 0.65, "b": 0.65, "c": 1.1}, "isotopically_pure_conductivity_W_per_m_K": 0.8, "conductivity_in_100_nm_grains_W_per_m_K": 0.69, "conductivity_by_axis_within_one_100_nm_grain_W_per_m_K": {"a": 0.59, "b": 0.59, "c": 0.91}, "frequency_below_which_heat_is_carried_in_100_nm_grains_cm-1": {"50%": 35, "90%": 134}, "percent_of_heat_by_the_lowest_three_branches_in_100_nm_grains": 72, "lattice_thermal_diffusivity_mm2_per_s": 0.55, "isochoric_heat_capacity_MJ_per_m3_K": 1.45, "heat_carriers": {"median_free_path_nm": 7.0, "median_speed_km_per_s": 1.8, "median_lifetime_ps": 3.6, "percent_of_heat_capacity_that_carries_half_the_heat": 1.7}, "frequency_below_which_heat_is_carried_cm-1": {"50%": 32, "90%": 107}, "percent_of_heat_by_frequency_cm-1": {"0 to 20": 22, "20 to 40": 43, "40 to 60": 12, "60 to 80": 8, "80 to 100": 3, "100 to 120": 2, "120 to 140": 2, "140 to 160": 1, "160 to 180": 3, "over 180": 3}, "percent_of_heat_by_branch": {"1": 26, "2": 26, "3": 23, "4": 1, "5": 2, "6": 2, "7 to 30": 19}, "modes_that_carry_the_most_heat": [{"branch": 3, "at": "q = (0, 0, 1/11)", "equivalent_wavevectors": 2, "frequency_cm-1": 12, "speed_km_per_s": 2.5, "lifetime_ps": 86, "percent_of_heat": 4.4}, {"branch": 2, "at": "q = (1/9, 0, 1/11)", "equivalent_wavevectors": 6, "frequency_cm-1": 13, "speed_km_per_s": 2.3, "lifetime_ps": 30, "percent_of_heat": 3.8}, {"branch": 3, "at": "q = (1/9, 0, 0)", "equivalent_wavevectors": 6, "frequency_cm-1": 21, "speed_km_per_s": 3.3, "lifetime_ps": 11, "percent_of_heat": 3.6}, {"branch": 1, "at": "q = (0, 1/9, 1/11)", "equivalent_wavevectors": 6, "frequency_cm-1": 14, "speed_km_per_s": 2.3, "lifetime_ps": 22, "percent_of_heat": 2.8}, {"branch": 3, "at": "q = (0, 1/9, 1/11)", "equivalent_wavevectors": 6, "frequency_cm-1": 21, "speed_km_per_s": 3.1, "lifetime_ps": 9.4, "percent_of_heat": 2.3}, {"branch": 2, "at": "q = (1/9, 0, 0)", "equivalent_wavevectors": 6, "frequency_cm-1": 12, "speed_km_per_s": 2.0, "lifetime_ps": 20, "percent_of_heat": 2.3}, {"branch": 3, "at": "q = (1/9, 0, 1/11)", "equivalent_wavevectors": 6, "frequency_cm-1": 22, "speed_km_per_s": 3.2, "lifetime_ps": 7.8, "percent_of_heat": 1.9}, {"branch": 1, "at": "q = (1/9, 1/9, 1/11)", "equivalent_wavevectors": 12, "frequency_cm-1": 16, "speed_km_per_s": 2.2, "lifetime_ps": 9.4, "percent_of_heat": 1.8}], "heat_capacity_weighted_anharmonic_linewidth_percent_of_frequency": 5.7, "cubic_forces_at_classical_thermal_displacements_percent_of_harmonic": 23, "four_phonon_percent_of_heat_carrying_phonons_scattering": 16, "tunnelling_percent_of_conductivity": 17}, "ground_state": {"method": "r²SCAN+rVV10", "program": "dft", "energy_above_hull_meV_per_atom": 5, "magnetic_order": "none"}, "notes_on_the_results": {"notes": ["The conductivity would be 18% higher without four-phonon scattering, and 1% lower in the relaxation-time approximation.", "Our own correction for the longest sound waves, which phono3py's mesh samples poorly, gives 8% of the conductivity.", "The grains' walls are taken to scatter every phonon. The conductivity in grains includes 0.13 W/(m K) of tunnelling, which was calculated again with the walls' scattering added to the modes' widths. The values by axis within one grain include tunnelling.", "Tunnelling isn't calculated again for the mean values without four-phonon scattering and with one isotope of each element, but is held at 0.13 W/(m K).", "By the fitted force constants, the lowest optical mode at Γ is 57 cm⁻¹, moving the atoms mostly perpendicular to c, with 100% of its kinetic energy on Cl; and the lowest mode of the waves that double the cell, at M, is 20 cm⁻¹, moving the atoms mostly along c, with 55% of its kinetic energy on Cl, 29% on Rh and 11% on Rb. Under 40 cm⁻¹ the fit can be off by tens of cm⁻¹, and can hide a weak instability. A mode can be low because its atoms are heavy, so these shares needn't show which atom is held most loosely.", "At 300 K its phonons are strongly damped. Heat then also shifts their frequencies, which is left out, and can change the value by a third or more.", "A separate calculation of its harmonic spectrum, by frozen waves, found no imaginary mode at its own wavevectors."]}, "run_times": {"this_property": ["Drawing of randomly displaced supercells: 1 s on 4 vCPUs (Intel Xeon).", "r²SCAN+rVV10 single point, 38 runs: from 11 s (30 atoms, 2 k-points) to 36 s (50 atoms, 2 k-points) on 4 vCPUs (Intel Xeon), summing to 13 min.", "r²SCAN+rVV10 single point, 62 runs: from 5 s (30 atoms, 2×2×2 k-mesh) to 22 s (50 atoms, 4 k-points) on 16 vCPUs, summing to 8.6 min.", "r²SCAN DFPT permittivity and Born charges with their ground state (10 atoms, 80 k-points, further k-points of its own for the field's response): 9 s on 16 vCPUs (Intel Xeon).", "phono3py and FourPhonon, phonon Boltzmann transport with three-phonon scattering and randomly sampled four-phonon processes, after a fit of force constants to given forces (10 atoms, 891 three-phonon q-points): 3.6 min on 16 vCPUs (AMD EPYC).", "Together these used 4.2 vCPU-hours."]}}